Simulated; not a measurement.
{"formula": "MgNiAl5", "space_group": "P4/mmm", "property": "plasma frequency and Fermi velocity", "method": {"name": "r²SCAN", "program": "The DFT code and BoltzTraP2 26.3.1", "known_error": "In our tests on 28 metals, its plasma frequencies missed the measured ones by 13% in the median and were mostly too high, most of all in the magnets Fe and FeSn, at 1.7 and 2.6 times the measured."}, "notes": ["BoltzTraP2 interpolated the bands from 432 irreducible k-points. The sums over the Fermi surface are at 300 K, without spin–orbit coupling. The plasma frequency is Drude's, unscreened. All electrons are taken to have one mean free path λ, which isn't calculated. Correlations that make electrons heavier are left out."], "structure": {"cell": {"a": 4.107, "c": 6.683}, "sites": [["Mg", "1a", 0, 0, 0], ["Ni", "1b", 0, 0, 0.5], ["Al", "1c", 0.5, 0.5, 0], ["Al", "4i", 0, 0.5, 0.3004]], "relaxed_in": "r²SCAN", "starting_structure": "a calculated one from the Alexandria database"}, "values": {"plasma_frequency_eV": 6.33, "rms_fermi_velocity_1e5_m_per_s": 8.95, "resistivity_times_mean_free_path_1e-16_ohm_m2": 11.5, "lowest_plasma_frequency_eV": 5.85, "highest_plasma_frequency_eV": 6.56, "resistivity_times_mean_free_path_along_best_axis_1e-16_ohm_m2": 10.9, "resistivity_times_mean_free_path_along_worst_axis_1e-16_ohm_m2": 13.2}, "ground_state": {"method": "r²SCAN", "program": "dft", "energy_above_hull_meV_per_atom": 37, "magnetic_order": "none"}, "notes_on_the_results": {"notes": ["The plasma frequency is 6.56 eV in the ab plane and 5.85 along c, with a root mean square of 6.33. On their own k-mesh, these sums have 0.31 states per eV and atom at the Fermi level.", "The resistivity times λ is 10.9 × 10⁻¹⁶ Ω m² in the ab plane and 13.2 along c, with a harmonic mean of 11.5."]}, "run_times": {"this_property": ["r²SCAN single point with band energies, 2 runs (7 atoms, 384 k-points): 10 s (bands at 75 k-points) and 11 s (bands at 180 k-points) on 4 vCPUs (AMD EPYC).", "r²SCAN single point with band energies, 3 runs (7 atoms, 384 k-points): from 4 s to 6 s (both of those: bands at 320 k-points) on 16 vCPUs (AMD EPYC), summing to 16 s.", "BoltzTraP2, band interpolation and Boltzmann transport, 3 runs (7 atoms, 6 bands): from 12 s (432 irreducible k-points) to 20 s (75 irreducible k-points) on 4 vCPUs (AMD EPYC), summing to 47 s.", "Together these used 8.8 vCPU-minutes."]}}